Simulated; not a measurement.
{"formula": "Cu2ZnSiS4", "space_group": "Pmn2_1", "property": "piezoelectric response", "method": {"name": "r²SCAN, from the Berry phases and stresses of strained cells, the Born charges and the vibrations at Γ, at 0 K", "program": "dft", "known_error": "In our tests of r²SCAN on three crystals like wurtzite, d₃₃ was 2 to 20% from the measured one, and a soft crystal's coefficients, or those whose electrons' and atoms' parts largely cancel, can be much further off."}, "notes": ["The coefficients are the independent ones of one domain, in Voigt's notation, with x along a and y in the plane of a and b. e is for a held strain, and d for a free crystal.", "The remaining notes are on the crystal's structure and ground state.", "r²SCAN puts Cu's and Ag's filled d levels too high, so such a compound's gap is typically 0.6 to 1.1 eV too narrow, and can close."], "caution": "Some of these results are doubtful; see the notes after them.", "values": {"largest_longitudinal_e_C_per_m2": 0.21, "largest_longitudinal_d_pC_per_N": 1.8, "largest_shear_d_pC_per_N": 2.7, "size_of_hydrostatic_d_pC_per_N": 0.3, "largest_longitudinal_g_mV_m_per_N": 21.7, "largest_thickness_coupling_k2_percent": 0.3, "largest_shear_thickness_coupling_k2_percent": 0.5, "largest_clamped_film_e31f_C_per_m2": 0.19, "largest_harvesting_figure_GPa": 0.4, "e_C_per_m2": {"e15": -0.05, "e24": -0.06, "e31": -0.1, "e32": -0.13, "e33": 0.21}, "d_pC_per_N": {"d15": -1.6, "d24": -1.8, "d31": -0.8, "d32": -1.2, "d33": 1.8}, "elastic_constants_GPa": {"C11": 138, "C12": 65.1, "C13": 50.5, "C22": 136, "C23": 51.4, "C33": 177, "C44": 33.2, "C55": 32.9, "C66": 35.9}}, "structure": {"cell": {"a": 7.311, "b": 6.411, "c": 6.116}, "sites": [["Cu", "4b", 0.248, 0.1718, 0], ["Zn", "2a", 0, 0.3482, 0.4907], ["Si", "2a", 0, 0.6703, 0.9897], ["S", "2a", 0, 0.3554, 0.8739], ["S", "2a", 0, 0.6803, 0.3405], ["S", "4b", 0.2371, 0.8341, 0.8712]], "relaxed_in": "r²SCAN", "starting_structure": "a measured one from the Crystallography Open Database"}, "ground_state": {"method": "r²SCAN", "program": "dft", "energy_above_hull_meV_per_atom": 0, "magnetic_order": "none"}, "notes_on_the_results": {"notes": ["The longitudinal e is largest in size along c, at +0.21 C/m². Of that, −0.59 comes from the electrons with the atoms held, and +0.80 from the atoms' shifts.", "A plate's most nearly longitudinal thickness vibration has a coupling k² of up to 0.3%, with the plate's normal along c. Along it, the static permittivity with the cell held is 9.1, and the stiffness against stretching is 177 GPa. A shear thickness vibration's k² is up to 0.5%, with the normal along (x, y, z) = (0.00, 0.56, 0.83).", "In a film that its substrate holds in the plane, the transverse coefficient e₃₁,f, which is the charge on its faces for a stretch in the plane, is up to 0.19 C/m² in size, with the film's normal along c. The harvesting figure e₃₁,f²/ε is up to 0.4 GPa, with the normal along c, where the film's relative permittivity is 9.1.", "In size, the largest longitudinal d is 1.8 pC/N, along c. The largest voltage coefficient g of a plate with electrodes on its faces, which is d over the free crystal's permittivity, both along its normal, is 21.7 mV m/N, along c. The largest shear coefficient of any cut is 2.7 pC/N in size, with the field along (x, y, z) = (0.00, 0.52, 0.85), and the shear in a plane that contains the field. The hydrostatic coefficient, which is the polarisation that an equal pressure on all sides gives, is 0.3 pC/N in size. For a field along the polar axis, in whichever sense gives the larger result, the least of the three principal strain coefficients is −1.2 pC/N.", "The electrons' and the atoms' parts largely cancel, so e and the figures that follow from it are rough."]}, "run_times": {"this_property": ["r²SCAN DFPT Γ-point phonons, permittivity and Born charges with their ground state (16 atoms, 54 k-points, 360-point k-mesh for the field's response in a reduced basis): 7.2 min on 16 vCPUs (AMD EPYC).", "r²SCAN single point with Berry-phase polarisation (16 atoms, 150 k-points): 3.0 min on 4 vCPUs (Intel Xeon).", "r²SCAN single point with Berry-phase polarisation, 6 runs (16 atoms, 150 k-points): 26 to 48 s each on 16 vCPUs, summing to 3.4 min.", "Together these used 3.0 vCPU-hours."]}}